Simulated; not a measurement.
{"formula": "MgSnTe2", "space_group": "R-3m", "property": "band gap", "method": {"name": "HSE06, without phonons or spin–orbit coupling, but for the values that name the coupling", "program": "dft", "known_error": "In our tests HSE06 closed several narrow gaps, of up to 0.3 eV, and an optical one of 0.75 eV. A zero can also be false where the real crystal has a lower symmetry."}, "notes": ["The calculation keeps the crystal's symmetry, so it could miss a gap that needs orbitals or charges to order, or atoms to pair."], "caution": "The crystal's structure or ground state is in some doubt; see the notes after the results.", "structure": {"cell": {"a": 4.354, "c": 21.33}, "sites": [["Mg", "3a", 0, 0, 0], ["Sn", "3b", 0, 0, 0.5], ["Te", "6c", 0, 0, 0.2569]], "relaxed_in": "r²SCAN+rVV10", "starting_structure": "a calculated one from the Alexandria database"}, "values": {"band_gap_eV": 0.0, "band_gap_with_spin_orbit_eV": 0.0}, "ground_state": {"method": "r²SCAN+rVV10", "program": "dft", "energy_above_hull_meV_per_atom": 54, "band_gap_eV": 0.0, "band_gap_with_spin_orbit_eV": 0.0, "magnetic_order": "none"}, "notes_on_the_results": {"notes": ["The bands touch, cross or nearly do, so any gap is under 0.05 eV.", "The band edges aren't followed once the gap has closed, so how far the bands overlap or have crossed is unknown.", "When HSE06 is made self-consistent with spin–orbit coupling, any gap is still under 0.05 eV.", "The remaining notes are on the crystal's structure and ground state.", "The ground state's bands, in r²SCAN+rVV10, touch or overlap only slightly, and that functional can close a real gap."]}, "run_times": {"this_property": ["HSE06 single point with band energies (4 atoms, 108 k-points, bands at 3 k-points): 19 s on 16 vCPUs (AMD EPYC).", "HSE06+SOC single point with band energies (4 atoms, 108 k-points, bands at 2 k-points): 70 s on 16 vCPUs (AMD EPYC).", "Together these used 24 vCPU-minutes."]}}